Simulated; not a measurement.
{"formula": "TiAu6Al", "space_group": "C2/m", "property": "magnetic ground state among collinear orders", "method": {"name": "r²SCAN", "program": "dft", "known_error": "On metals with no moment on V to Ni or in an f shell in our tests, it told rightly whether a magnet has a net moment or is an antiferromagnet in 4 of 7, gave moments to 7 of 18 that have no magnetic order, and made weak magnets' moments several times too large. Its competing phases and elements may have used any of our builds. Put on one zero, their energies agreed within 0.13 meV per atom in nine of ten, but about one magnetic run in fifty ended in another state."}, "notes": ["The moments are spins alone, and a site's is that within a sphere whose radius is about 0.4 of its atom's shortest bond.", "The values with spin–orbit coupling rest on a further run, with no atom moved and the spins started along c. All the others leave it out."], "caution": "Some of these results are doubtful; see the notes after them.", "structure": {"cell": {"a": 9.032, "b": 4.208, "c": 7.822, "beta": 115.17}, "sites": [["Ti", "2a", 0, 0, 0], ["Au", "4i", 0.2342, 0, 0.3708], ["Au", "4i", 0.2512, 0, 0.8733], ["Au", "4i", 0.4944, 0, 0.2539], ["Al", "2c", 0, 0, 0.5]], "relaxed_in": "r²SCAN", "starting_structure": "a calculated one from the Alexandria database"}, "values": {"magnetic_order": "antiferromagnetic", "kind_of_order_is_decided_in_this_method": false, "net_moment_μB_per_formula_unit": 0.0, "site_moments_μB": {"Ti": [0.37, -0.37]}, "with_spin_orbit": {"sizes_of_spin_moments_μB": {"Ti": 0.3}}, "without_it_on_the_same_k_points": {"sizes_of_spin_moments_μB": {"Ti": 0.41}}, "list_of_orders": [{"order": "the ground state's order (spins opposed in all of the Ti–Ti pairs at 4.21 Å, half at 4.98 Å and half at 7.48 Å)", "energy_meV_per_magnetic_atom": -2.4}, {"order": "spins opposed in none of the Ti–Ti pairs at 4.21 Å, all at 4.98 Å and all at 7.48 Å", "energy_meV_per_magnetic_atom": -1.9}, {"order": "spins opposed in none of the Ti–Ti pairs at 4.21 Å, all at 4.98 Å and none at 7.48 Å", "energy_meV_per_magnetic_atom": -0.6}, {"order": "no moments", "energy_meV_per_magnetic_atom": 0}]}, "ground_state": {"method": "r²SCAN", "program": "dft", "energy_above_hull_meV_per_atom": 57}, "notes_on_the_results": {"notes": ["By their coarse meshes of k-points, the list's energies can be several meV off.", "The magnetic order is undecided, since the lowest states are too close to rank with confidence. The values are for one of them. Spins are opposed in all of the Ti–Ti pairs at 4.21 Å and in half at 4.98 Å. The spins form alternating (1 1 −1) layers, 3.6 Å apart. Only some starts reach its moments, and DFT often gives such a metal moments that the real one lacks, so this one's may not be real.", "This is the lowest state found from eight collinear starts. The list's distances and energies, per Ti, are from rougher runs with fewer k-points, on the structure relaxed from parallel spins. With the full k-points, and relaxed only where that promised a gain, this state lies 3.1 meV per Ti below the state without moments. Relaxing this order promised next to no gain, so its structure is the one to which the parallel start relaxed."]}}